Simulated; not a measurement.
{"formula": "Ba6IrP2Br3", "space_group": "C2/m", "property": "electric field gradients and quadrupole couplings", "method": {"name": "r²SCAN+rVV10", "program": "dft", "known_error": "These runs use's own PAW data, which differ from the ground state's."}, "notes": ["The gradients are for atoms at rest. Vzz is the tensor's principal value of largest size. A coupling is the size of eQVzz/h, for the isotope's tabulated quadrupole moment Q (Stone, IAEA, INDC(NDS)-0833, 2021). A site's number counts its element's sites in the structure's order.", "Spin–orbit coupling is left out, which can move the gradients at and beside Ir. In our tests it moved some heavy elements' by next to nothing, and Bi's in Bi₂Se₃ by over half.", "The remaining notes are on the crystal's structure and ground state.", "In our tests on compounds of Rh, Ir, Pd, Pt or Au with oxygen or a halogen, the gap in r²SCAN+rVV10 was typically 30 to 50% narrower than HSE06's, which may itself be too wide."], "caution": "Some of these results are doubtful; see the notes after them.", "structure": {"cell": {"a": 7.955, "b": 13.778, "c": 8.254, "beta": 108.76}, "sites": [["Ba", "4i", 0.2528, 0, 0.789], ["Ba", "8j", 0.2321, 0.1617, 0.2112], ["Ir", "2a", 0, 0, 0], ["P", "4g", 0, 0.3335, 0], ["Br", "2d", 0, 0.5, 0.5], ["Br", "4h", 0, 0.1686, 0.5]], "relaxed_in": "r²SCAN+rVV10", "starting_structure": "a calculated one from the Alexandria database"}, "values": {"sites": {"Ba1": {"Vzz_1e21_V_per_m2": 7.56, "asymmetry": 0.48, "isotope": "137Ba", "quadrupole_coupling_size_MHz": 43.1, "highest_NQR_line_MHz": 22.4}, "Ba2": {"Vzz_1e21_V_per_m2": 7.5, "asymmetry": 0.44, "isotope": "137Ba", "quadrupole_coupling_size_MHz": 42.8, "highest_NQR_line_MHz": 22.1}, "Ir": {"Vzz_1e21_V_per_m2": 0.142, "asymmetry": 0.78, "Vzz_axis": "towards a neighbouring Ba", "isotope": "191Ir", "quadrupole_coupling_size_MHz": 2.8, "highest_NQR_line_MHz": 1.54}, "P": {"Vzz_1e21_V_per_m2": 1.62, "asymmetry": 0.0}, "Br1": {"Vzz_1e21_V_per_m2": 1.26, "asymmetry": 0.39, "isotope": "79Br", "quadrupole_coupling_size_MHz": 9.43, "highest_NQR_line_MHz": 4.83}, "Br2": {"Vzz_1e21_V_per_m2": -0.86, "asymmetry": 0.99, "isotope": "79Br", "quadrupole_coupling_size_MHz": 6.43, "highest_NQR_line_MHz": 3.71}}}, "ground_state": {"method": "r²SCAN+rVV10", "program": "dft", "energy_above_hull_meV_per_atom": 1, "magnetic_order": "none"}, "notes_on_the_results": {"notes": ["By Löwdin's projections in the DFT code, Ir's d orbitals hold 8.45 electrons, and dxy + dx²−y² − (dxz + dyz)/2 − dz² is 0.00, with z along the axis of Vzz. These counts move charge from anions to cations, so they compare only between sites with like neighbours, and to about 0.03 electron. A positive imbalance makes Vzz more positive, but uneven p orbitals, which aren't counted, often outweigh it.", "The gradient at Ir is less sure than the known error says.", "Where the asymmetry is near 1, Vzz's sign and axis say little."]}, "run_times": {"this_property": ["r²SCAN+rVV10 single point with electric field gradients (12 atoms, 100 k-points): 37 s on 4 vCPUs (Intel Xeon).", "r²SCAN+rVV10 single point (12 atoms, 100 k-points): 24 s on 16 vCPUs (Intel Xeon).", "Together these used 8.9 vCPU-minutes."]}}